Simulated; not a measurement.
{"formula": "Rb2U3ZrO12", "space_group": "R-3m", "property": "relaxed structure and formation energy", "method": {"name": "r²SCAN", "program": "dft", "known_error": "On compounds of Pa to Cm in our tests, with or without rVV10, it missed over 50 measured formation enthalpies by 0.07 to 0.08 eV per atom and 147 volumes by 2.2% on average. Its competing phases and elements may have used any of our builds. Put on one zero, their energies agreed within 0.13 meV per atom in nine of ten, but about one magnetic run in fifty ended in another state."}, "notes": ["A learned potential took the relaxation's first steps, and DFT finished it. No distortion of lower symmetry was looked for, except any that an order of spins or orbitals brings, so the crystal may be unstable against one.", "The values with spin–orbit coupling rest on a further run, with no atom moved. All the others leave it out. With Pa to Cm we haven't tested the coupling's effect on the formation energy against measurement, and it can differ much between functionals and between programs.", "The hull is built from a list of measured and predicted phases of these elements, in the same method. Most of those were relaxed by a learned potential and then loosely by DFT, which in a few left the potential's cell as it was.", "In our tests the cohesive energies of 22 transition metals missed by 0.4 eV per atom on average, and a compound carries its elements' errors in proportion.", "In our tests the cohesive energies of Th to Cm missed by up to 1 eV per atom.", "A label such as O1 counts that element's sites, in the structure's order.", "The formation energy is relative to bcc Rb, α-U, ω-Zr (lower in r²SCAN than its usual form) and O₂ molecules.", "Our list of phases has no other structure of this formula, so none was compared.", "Uranium has no stable isotope, so this crystal is radioactive.", "Where empty 5f levels set the gap, that in r²SCAN can be far narrower than a hybrid functional's, and we haven't tested it against measurement.", "With spin–orbit coupling a gap in r²SCAN is usually too narrow, so it needn't be nearer the real one than the gap without."], "values": {"formation_energy_eV_per_atom": -3.172, "energy_above_hull_meV_per_atom": 44, "cohesive_energy_eV_per_atom": 6.38, "band_gap_eV": 2.12, "gap_is_direct": false, "least_direct_gap_eV": 2.13, "density_g_per_cm3": 5.79, "volume_Å3_per_atom": 18.62, "magnetic_order": "none", "formation_energy_with_spin_orbit_eV_per_atom": -3.216, "band_gap_with_spin_orbit_eV": 1.67, "least_direct_gap_with_spin_orbit_eV": 1.71, "dimensions_of_bonding": 3, "is_polar": false, "nearest_neighbours_Å": {"U–O": 2.0, "Zr–O": 2.09, "Rb–O": 3.41}, "neighbours": {"Rb": "18 O at 3.41 to 4.02 Å", "U": "6 O (2 at 2.00 and 4 at 2.12 Å) [UO₆ octahedron]", "Zr": "6 O at 2.09 Å [ZrO₆ octahedron]", "O1": "2 U at 2.12 Å (138° apart) and 3 Rb (1 at 3.41, 1 at 3.80 and 1 at 3.98 Å)", "O2": "1 U at 2.00 Å, 1 Zr at 2.09 Å and 1 Rb at 3.41 Å"}, "shortest_distances_of_other_pairs_Å": {"U–Zr": 3.84, "U–U": 3.96}, "lowest_mixture_of_other_formulas": [{"formula": "Rb2U2O7", "space_group": "Imma", "share_of_atoms": 0.611, "formation_energy_eV_per_atom": -3.064, "structure_is_by_analogy": true}, {"formula": "UO3", "space_group": "I4/mmm", "share_of_atoms": 0.222, "formation_energy_eV_per_atom": -3.24, "structure_is_from": "our own calculations"}, {"formula": "ZrO2", "space_group": "P2_1/c", "share_of_atoms": 0.167, "formation_energy_eV_per_atom": -3.742, "structure_is_from": "the Materials Project"}], "energy_above_that_mixture_meV_per_atom": 44}, "structure": {"cell": {"a": 7.91, "c": 18.551}, "sites": [["Rb", "6c", 0, 0, 0.3723], ["U", "9d", 0.5, 0, 0.5], ["Zr", "3a", 0, 0, 0], ["O", "18h", 0.1277, 0.8723, 0.1905], ["O", "18h", 0.1263, 0.8737, 0.9369]], "relaxed_in": "r²SCAN", "before_relaxation": {"source": "a calculated one from the Alexandria database", "space_group": "R-3m", "cell": {"a": 7.965, "c": 18.758}, "sites": [["Rb", "6c", 0, 0, 0.3731], ["U", "9d", 0.5, 0, 0.5], ["Zr", "3a", 0, 0, 0], ["O", "18h", 0.1274, 0.8726, 0.1893], ["O", "18h", 0.1271, 0.8729, 0.9369]]}}, "notes_on_the_results": {"notes": ["Through its 6 O, U shares corners with 4 U (U–O–U 138°) and 2 Zr. Through its 6 O, Zr shares corners with 6 U. That count leaves out Rb.", "The Rb₂U₂O₇ in the mixture lies 12 meV per atom below a measured form, which is in space group P2_1/c (COD 1529012).", "No moments survive from a start with parallel spins.", "The band gap is indirect, from Γ to the zone-boundary point k = (0, 0, 1.5). The least direct gap lies at Γ. Here k is in the reciprocal axes of the conventional cell."]}, "run_times": {"relaxation_and_ground_state": ["The learned potential PET-OMat, first guess at the structure, which DFT may not use (18 atoms): 9 s on 4 vCPUs (AMD EPYC).", "r²SCAN single point, 3 runs (18 atoms): from 10 s (3×3×3 k-mesh) to 22 s (3×3×3 k-mesh, spin-polarised) on 4 vCPUs (Intel Xeon), summing to 51 s.", "r²SCAN relaxation (18 atoms, 3×3×3 k-mesh, 5 steps): 44 s on 4 vCPUs (Intel Xeon).", "r²SCAN single point with band energies (18 atoms, 3×3×3 k-mesh, bands at 40 k-points): 13 s on 16 vCPUs (Intel Xeon).", "r²SCAN single point with band energies, 3 runs (18 atoms, 3×3×3 k-mesh): from 15 s (bands at 8 k-points) to 21 s (bands at 15 k-points) on 4 vCPUs (Intel Xeon), summing to 53 s.", "r²SCAN+SOC single point with band energies, 2 runs (18 atoms, 3×3×3 k-mesh): 11 s (bands at 9 k-points) and 27 s (with a search for the band edges over many further k-points) on 16 vCPUs.", "Together these used 24 vCPU-minutes."]}}